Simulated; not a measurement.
{"formula": "Hf3FeN", "space_group": "Cmcm", "property": "magnetic ground state among collinear orders", "method": {"name": "r²SCAN", "program": "dft", "known_error": "On metals of V to Ni other than oxides and halides in our tests, it told rightly whether a magnet has a net moment or is an antiferromagnet in 82 of 96, made strong magnets' net moments 14% too large on average, and gave moments to 13 of 22 that have no magnetic order. Its competing phases and elements may have used any of our builds. Put on one zero, their energies agreed within 0.13 meV per atom in nine of ten, but about one magnetic run in fifty ended in another state."}, "notes": ["The moments are spins alone, and a site's is that within a sphere whose radius is about 0.4 of its atom's shortest bond.", "A label such as Hf1 counts that element's sites, in the structure's order.", "The values with spin–orbit coupling rest on a further run, with no atom moved and the spins started along c. All the others leave it out.", "Plain r²SCAN's moments in the antiferromagnetic metals that we tested were about right where the measured ones are large, but 1 to 2 μB too high where those are about 2 μB or less. Plain r²SCAN also gives moments, small or large, to many metals that have no magnetic order."], "caution": "Some of these results are doubtful; see the notes after them.", "values": {"magnetic_order": "antiferromagnetic", "kind_of_order_is_decided_in_this_method": true, "net_moment_μB_per_formula_unit": 0.0, "site_moments_μB": {"Hf1": [0.08, -0.08], "Hf2": [0.05, -0.05], "Fe": [1.65, -1.65]}, "with_spin_orbit": {"sizes_of_spin_moments_μB": {"Fe": 1.67}}, "without_it_on_the_same_k_points": {"sizes_of_spin_moments_μB": {"Fe": 1.67}}, "list_of_orders": [{"order": "the ground state's order (spins opposed in none of the Fe–Fe pairs at 3.25 Å, all at 4.59 Å, none at 5.79 Å and all at 6.91 Å)", "energy_meV_per_magnetic_atom": -61}, {"order": "spins opposed in none of the Fe–Fe pairs at 3.25 Å, all at 4.59 Å, all at 5.79 Å and none at 6.91 Å", "energy_meV_per_magnetic_atom": -51}, {"order": "spins opposed in all of the Fe–Fe pairs at 3.25 Å, half at 4.59 Å, half at 5.79 Å and none at 6.91 Å", "energy_meV_per_magnetic_atom": -43}, {"order": "spins opposed in all of the Fe–Fe pairs at 3.25 Å, half at 4.59 Å, half at 5.79 Å and half at 6.91 Å", "energy_meV_per_magnetic_atom": -41}, {"order": "parallel spins (1.2 μB on Fe)", "energy_meV_per_magnetic_atom": 0}]}, "structure": {"cell": {"a": 3.265, "b": 11.15, "c": 8.572}, "sites": [["Hf", "4c", 0, 0.0616, 0.25], ["Hf", "8f", 0, 0.3657, 0.0616], ["Fe", "4c", 0, 0.7428, 0.25], ["N", "4a", 0, 0, 0]], "relaxed_in": "r²SCAN", "starting_structure": "a calculated one, made by putting other elements into a structure from the Materials Project or the Crystallography Open Database and relaxing it with the learned potential PET-OMat"}, "ground_state": {"method": "r²SCAN", "program": "dft", "energy_above_hull_meV_per_atom": 32}, "notes_on_the_results": {"notes": ["By their coarse meshes of k-points, the list's energies can be several meV off.", "Spins are parallel out to 3.27 Å, and opposed in all of the Fe–Fe pairs at 4.59 Å and in none at 5.81 Å. The spins form alternating (001) layers, 4.3 Å apart.", "This is the lowest state found from 18 collinear starts. The list's distances and energies, per Fe, are from rougher runs with fewer k-points, on the structure relaxed from parallel spins. With the two compared states relaxed and with the full k-points, this state lies 64 meV per Fe below parallel spins. The list leaves out further states, from −37 up."]}}